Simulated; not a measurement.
{"film": "amorphous In–La oxide (In:La = 5:1)", "defect": "an oxygen vacancy", "method": "Plane-wave PAW DFT in our DFT code, at the one k-point (¼, ¼, ¼) and at the film's own fixed lattice. r²SCAN found the structures, with the middle of a smooth cutoff at 330 eV in the searches and then at 540 eV. HSE06, DD-PBE0 and HISS are single points at those structures, at 510 eV. DD-PBE0 has 1/ε∞ = 0.245 of exact exchange, by the film's calculated ε∞, and HISS is a double range-separated hybrid. An even number of electrons was relaxed without spin, and then tested for a lower magnetic state in r²SCAN, but in the hybrids only at saddles with a narrow gap. \"HSE06, relaxed\" is no single point, but has each structure converged again in HSE06. At each charge DFT relaxed starting structures about the site, and for a full shell that stayed there a learned potential proposed more. The lowest form at the site was taken, which needn't be the lowest in the cell. Where hops were searched, it then settled, step by step, into any lower minimum that it reaches with its electrons kept, either over less than 0.2 eV or, if that minimum is no hop away, by a way no higher than its lowest hop. Values are for the settled form unless they say otherwise. A vacancy lies at that O site of the perfect film which is left over when all O are matched to those by the least movement, so it can move while trapped electrons stay on some of the same metals. An ionised one often settles at another site, and its main level then includes that move. Annealing, which wasn't done, would let an ionised one find lower sites and the glass close up further about it, and so raise its levels. Where no other start held two electrons, some moved metals or an O by 1 to 3 Å to make room for them, and how fast such a form arises is unknown. A formation energy has the Fermi level at the conduction edge, counts O from ½O₂ and H from ½H₂ at rest, and has Kumagai and Oba's correction for a charge's images. A level (q/q′) is the Fermi level at which those charges tie. Levels are counted from the same method's conduction edge in the perfect cell, with its atoms at rest, so a negative one is in the gap and a positive one in the band. A hop moves an O or H by over 1.5 Å to another site, or changes what an H is bonded to. It keeps any trapped electrons at every minimum and saddle on its way, and in r²SCAN has a barrier back of at least 0.15 eV. Its barrier is r²SCAN's highest saddle over the start, with no zero-point energy or correction for images. Where it has several, those within 0.1 eV of that one were tested too, and some lower ones, as where its prefactor is large. Its rate adds the waiting time over any of them that lengthens the wait by a quarter or more in some method. An untested one may still be the slowest. A rate is along that one way, and counts no time in any minimum but the start. A hop's end may fall further. A single hop may be undone, so these aren't the activation energies of diffusion. Rates are from harmonic transition-state theory with quantum modes and no thermal expansion, times Skodje and Truhlar's tunnelling factor for a parabolic barrier. A prefactor is one saddle's rate divided by exp(−barrier/kT), so it includes the zero-point energy, which the barrier leaves out. Every method's rate has r²SCAN's prefactor, in which any other mode within 15 cm⁻¹ of zero counts as 15. A site that has no such form, as one that traps nothing, has no value. A hop is a site's lowest of its sort in r²SCAN, even where the defect would sooner ionise. A site has no value where none of that sort was converged, and may have none where its search suggests a lower one, so those that have one needn't be typical. Nor has it one in a method in which the hop is shallow, with a filled level at its start or a counted saddle over the conduction edge or within 0.3 eV of it. Two sites of a cell that give the same values, as where they lead to one form, count once. Each quantity is over the sites that have it in all the methods shown, and a method that lacks over a fifth of its sites isn't shown. Sites are grouped by the metals about the vacant site, the hydroxyl's O or the hydride, and for a level about the O that was taken out.", "film's_making": "The film is modelled by 6 cubic and periodic cells of 150 atoms, with no surface and no hydrogen of their own. They're fully oxidised (In at +3, La at +3), so no cation dopes them, and they have no carriers. A learned potential cooled each from a melt, at 30 K/ps from 1,900 to 700 K, at no pressure. Its cations began mixed at random, and cells so small can't show whether they would separate. r²SCAN relaxed the cells to zero pressure, though a cube keeps a shear stress, mostly of 1 to 2 GPa, and aged them: it put a vacancy (neutral, and +2) or a proton at each O, or a hydride beside each metal atom, relaxed, undid that and relaxed again, and kept forms that were over 0.04 eV lower with no O–O or metal–metal bond. A wider search can still find lower ones. A sputtered or ALD film isn't made so, and its structure may differ.", "known_errors": {"levels": "A random sample of defects was repeated, across some tens of amorphous oxides of In or Sn with various other cations. At the same structures, 34 r²SCAN levels differed in VASP by 0.03 eV, and 70 formation energies by 0.05 (root mean squares; 2 and 4% of the gap). From each method's conduction edge, 136 levels lay on average 0.53 eV higher in r²SCAN than in the RPA with G₀W₀'s edge, and 0.38 higher in HSE06 (20 and 14% of G₀W₀'s gap). DD-PBE0's and HISS's differed from the RPA's by 2 and 4% of it (root mean squares), though their gaps are 19 and 23% wider. None of those was a one-electron level, or that of a hydroxyl's own search. The following tests are of the same methods in amorphous In–Ga–Zn oxides, and not in this film. At 34 sites r²SCAN's search was repeated with twice the effort and another seed. Of their 60 forms, 49 kept their energy within 0.05 eV. Seven came out lower, by up to 0.4 eV (about 30% of r²SCAN's gap), and four higher, by up to 0.75. Forms in five compositions were relaxed again in cells eight times as large, in r²SCAN at the lower cutoff and with no new search. Some bare vacancies then gave their electrons to the band, and fell by 0.4 to 1.5 eV (30% of r²SCAN's gap or more), so the small cell can hold forms that a film wouldn't. They were all three neutral ones whose filled level lay within 0.3 eV of the conduction edge, three of 13 from there to 0.7, and seven of nine at +1 within 0.6, but none of 13 deeper forms. With electrons kept at the defect, 39 levels moved by 0.05 eV (root mean square; 4% of that gap), and 81 formation energies by 0.06, but 20 others, in which more than five atoms move over 0.5 Å, by 0.18 (15%). Where the ionised vacancy barely stays at its site, how far it settles depends on the search. ", "hops": "A random sample of defects was repeated, across some tens of amorphous oxides of In or Sn with various other cations. At the same structures, 55 r²SCAN barriers differed in VASP by 0.04 eV (root mean square; 5% of their mean). Against the RPA at the same structures, 227 barriers differed by 14% of their mean in r²SCAN, 8% in HSE06, 7% in DD-PBE0 and 18% in HISS (root mean squares). On average r²SCAN's were 7% lower, and HISS's 7% higher. The following tests are of the same methods in amorphous In–Ga–Zn oxides, and not in this film. At 34 sites r²SCAN's search was repeated with twice the effort and another seed. Of their 50 lowest barriers, 37 stayed within 0.05 eV. The rest moved by a median of 24%, and three several-fold, mostly as the defect began in another form. At the full cutoff and with opposite finite differences, 12 hops' r²SCAN prefactors moved by 0.08 of a decade (root mean square; 20%), but the harmonic approximation itself wasn't tested. Converged again in cells eight times as large, in r²SCAN at the lower cutoff, 61 barriers moved by 0.10 eV (root mean square; 12% of their mean), and most where the defect rearranges the film widely. Nine more had saddles whose filled level lay over r²SCAN's conduction edge or within 0.3 eV of it, and at least four of those ionised. Even with their electrons kept at the defect, the nine fell by 25% on average (17% in HSE06 at those structures), and two by over 75%. "}, "lab_check": {"levels": "Nothing that this method gives for defects in this film has been checked against measurements. Against six measured amorphous oxides with Sn or Mg, HSE06's gaps were on average 31% too narrow, and HISS's and DD-PBE0's 12 and 15% off (root mean squares). What follows is of the same method in oxides of In, Ga and Zn alone. We found no measured thermodynamic level or formation energy of this defect in an amorphous film, so those and their trends with composition are unchecked. In crystalline ZnO, each method makes the vacancy deep, with no stable +1 charge, as is observed. Its filled level's depth there was 32% (1.0 eV) less than its absorption peak's energy in HSE06, which misses our bar of 0.8 eV, and 9 to 11% less in DD-PBE0 and HISS. With no bar set, 53 neutral vacancies' filled levels in amorphous InGaZnO₄ were compared with the mean optical depths of states in two sorts of transistor, which were put down to vacancies only by comparison with DFT. On average HSE06's were 17 and 31% too shallow, DD-PBE0's 36 and 13% too deep, and HISS's within 15%. HSE06's gap of amorphous InGaZnO₄ is 21% under measured ones, and DD-PBE0's and HISS's are 8 to 9% over.", "hops": "Nothing that this method gives for defects in this film has been checked against measurements. Against six measured amorphous oxides with Sn or Mg, HSE06's gaps were on average 31% too narrow, and HISS's and DD-PBE0's 12 and 15% off (root mean squares). What follows is of the same method in oxides of In, Ga and Zn alone. We found no measured barrier or rate that is known to be this defect's, so these values are unchecked. Models of films' anneals and transistors' drift that were built on like calculations have missed their tests against measurements."}, "density_g/cm³": 6.82, "sites": "12 in 6 cells, each chosen at random, apart from its cell's others", "of_which_are_in_a_lower_form_of_their_cell,_to_which_the_defect_led,_and_needn't_be_typical": 3, "mean_gap_eV": {"r²SCAN": 1.58, "HSE06": 2.48, "DD-PBE0": 3.13, "HISS": 3.32, "HSE06, relaxed": 2.56}, "sites_that_trap_no_further_electrons_in_r²SCAN,_which_alone_searched_them": 0, "other_sites_by_their_stable_charge_at_the_conduction_edge,_before_any_hop": {"r²SCAN": {"+2": 11, "0": 1}, "HSE06": {"+2": 10, "0": 2}, "DD-PBE0": {"0": 7, "+2": 5}, "HISS": {"0": 7, "+2": 5}, "HSE06, relaxed": {"+2": 8, "0": 1}}, "sites_whose_lowest_way_out_found_in_r²SCAN_is_to_ionise,_by_charge": {"0": 11}, "the level (+2/0) from the conduction edge, in eV": {"sites": 12, "mean": {"r²SCAN": 0.56, "HSE06": 0.4, "DD-PBE0": 0.11, "HISS": 0.14}, "standard_deviation": {"r²SCAN": 0.44, "HSE06": 0.46, "DD-PBE0": 0.46, "HISS": 0.49}, "least": {"r²SCAN": -0.07, "HSE06": -0.18, "DD-PBE0": -0.47, "HISS": -0.51}, "most": {"r²SCAN": 1.2, "HSE06": 1.1, "DD-PBE0": 0.8, "HISS": 0.96}, "HSE06's_mean_by_the_metals": {"In3La": "0.40 at 6 sites", "In4": "0.32 at 4 sites"}, "note": "At 2 of the film's sites the form at charge 0 lies over 1 eV above another trap that its search found, and such sites raise the mean. At 2 of those 12 sites it rests on a form that is shallow in r²SCAN, with a filled level over the conduction edge or within 0.3 eV of it, and half or more of such forms ionised in a larger cell of an In–Ga–Zn oxide."}, "the level (+2/0) from the conduction edge once each charge has made the most downhill of its lowest few hops, if any, in eV": {"sites": 11, "mean": {"r²SCAN": 0.65, "HSE06": 0.5, "DD-PBE0": 0.2, "HISS": 0.26, "HSE06, relaxed": 0.46}, "standard_deviation": {"r²SCAN": 0.45, "HSE06": 0.47, "DD-PBE0": 0.47, "HISS": 0.52, "HSE06, relaxed": 0.47}, "least": {"r²SCAN": -0.06, "HSE06": -0.26, "DD-PBE0": -0.56, "HISS": -0.56, "HSE06, relaxed": -0.28}, "most": {"r²SCAN": 1.38, "HSE06": 1.25, "DD-PBE0": 0.96, "HISS": 1.08, "HSE06, relaxed": 1.21}, "HSE06's_mean_by_the_metals": {"In3La": "0.41 at 5 sites", "In4": "0.52 at 4 sites"}, "note": "At 2 of the film's sites the form at charge 0 lies over 1 eV above another trap that its search found, and such sites raise the mean. At 2 of those 11 sites it rests on a form that is shallow in r²SCAN, with a filled level over the conduction edge or within 0.3 eV of it, and half or more of such forms ionised in a larger cell of an In–Ga–Zn oxide."}, "the level (+2/0) from the conduction edge with both charges at the chosen site, before any settling elsewhere, in eV": {"sites": 9, "mean": {"r²SCAN": 0.43, "HSE06": 0.27, "DD-PBE0": -0.02, "HISS": 0.02, "HSE06, relaxed": 0.25}, "standard_deviation": {"r²SCAN": 0.5, "HSE06": 0.49, "DD-PBE0": 0.5, "HISS": 0.51, "HSE06, relaxed": 0.49}, "least": {"r²SCAN": -0.39, "HSE06": -0.52, "DD-PBE0": -0.82, "HISS": -0.8, "HSE06, relaxed": -0.55}, "most": {"r²SCAN": 1.2, "HSE06": 1.07, "DD-PBE0": 0.78, "HISS": 0.86, "HSE06, relaxed": 1.02}, "HSE06's_mean_by_the_metals": {"In3La": "0.53 at 3 sites", "In4": "0.01 at 4 sites"}, "note": "At 2 of the film's sites the form at charge 0 lies over 1 eV above another trap that its search found, and such sites raise the mean. At 2 of those 9 sites it rests on a form that is shallow in r²SCAN, with a filled level over the conduction edge or within 0.3 eV of it, and half or more of such forms ionised in a larger cell of an In–Ga–Zn oxide."}, "the formation energy at charge +2, in eV": {"sites": 12, "mean": {"r²SCAN": 2.8, "HSE06": 2.88, "DD-PBE0": 3.48, "HISS": 3.87}, "standard_deviation": {"r²SCAN": 0.52, "HSE06": 0.53, "DD-PBE0": 0.53, "HISS": 0.56}, "least": {"r²SCAN": 1.93, "HSE06": 1.83, "DD-PBE0": 2.44, "HISS": 2.64}, "most": {"r²SCAN": 3.69, "HSE06": 3.62, "DD-PBE0": 4.24, "HISS": 4.52}, "HSE06's_mean_by_the_metals": {"In3La": "3.04 at 7 sites", "In4": "2.72 at 3 sites"}}, "the formation energy at charge 0, in eV": {"sites": 12, "mean": {"r²SCAN": 3.93, "HSE06": 3.68, "DD-PBE0": 3.7, "HISS": 4.16, "HSE06, relaxed": 3.67}, "standard_deviation": {"r²SCAN": 0.81, "HSE06": 0.81, "DD-PBE0": 0.81, "HISS": 0.86, "HSE06, relaxed": 0.79}, "least": {"r²SCAN": 2.97, "HSE06": 2.73, "DD-PBE0": 2.74, "HISS": 3.17, "HSE06, relaxed": 2.72}, "most": {"r²SCAN": 5.6, "HSE06": 5.4, "DD-PBE0": 5.42, "HISS": 6.02, "HSE06, relaxed": 5.36}, "HSE06's_mean_by_the_metals": {"In3La": "3.79 at 6 sites", "In4": "3.26 at 4 sites"}, "note": "At 2 of the film's sites the form at charge 0 lies over 1 eV above another trap that its search found, and such sites raise the mean. At 2 of those 12 sites it rests on a form that is shallow in r²SCAN, with a filled level over the conduction edge or within 0.3 eV of it, and half or more of such forms ionised in a larger cell of an In–Ga–Zn oxide."}, "the trapped electrons' Kohn–Sham level, where it's the highest filled one, at charge 0, from the conduction edge, in eV": {"sites": 12, "mean": {"r²SCAN": -0.56, "HSE06": -1.02, "DD-PBE0": -1.64, "HISS": -1.44, "HSE06, relaxed": -1.13}, "standard_deviation": {"r²SCAN": 0.33, "HSE06": 0.41, "DD-PBE0": 0.42, "HISS": 0.49, "HSE06, relaxed": 0.37}, "least": {"r²SCAN": -1.34, "HSE06": -1.93, "DD-PBE0": -2.57, "HISS": -2.5, "HSE06, relaxed": -1.96}, "most": {"r²SCAN": -0.25, "HSE06": -0.65, "DD-PBE0": -1.27, "HISS": -0.97, "HSE06, relaxed": -0.77}, "HSE06's_mean_by_the_metals": {"In3La": "-1.01 at 6 sites", "In4": "-0.89 at 4 sites"}, "note": "It leaves out any site whose level is buried in the valence band in one of these methods, and so may be too shallow. At 2 of those 12 sites it rests on a form that is shallow in r²SCAN, with a filled level over the conduction edge or within 0.3 eV of it, and half or more of such forms ionised in a larger cell of an In–Ga–Zn oxide."}, "the barrier of the lowest hop found at charge +2 (the vacancy moves), in eV": {"sites": 12, "mean": {"r²SCAN": 0.4, "HSE06": 0.36, "DD-PBE0": 0.36, "HISS": 0.33}, "standard_deviation": {"r²SCAN": 0.18, "HSE06": 0.24, "DD-PBE0": 0.24, "HISS": 0.32}, "least": {"r²SCAN": 0.24, "HSE06": 0.14, "DD-PBE0": 0.15, "HISS": -0.04}, "most": {"r²SCAN": 0.75, "HSE06": 0.89, "DD-PBE0": 0.88, "HISS": 1.05}, "HSE06's_mean_by_the_metals": {"In3La": "0.27 at 7 sites", "In4": "0.57 at 3 sites"}}, "log10 of the rate per second of the lowest hop found at charge +2 (the vacancy moves), at 100 °C": {"sites": 12, "mean": {"r²SCAN": 7.2, "HSE06": 7.8, "DD-PBE0": 7.7, "HISS": 8.0}, "standard_deviation": {"r²SCAN": 2.2, "HSE06": 2.7, "DD-PBE0": 2.7, "HISS": 3.6}, "note": "At 1 of the 12 sites the hop is too fast for the theory in some method, and the mean takes its formula's rate all the same, up to kT/h."}, "log10 of the rate per second of the lowest hop found at charge +2 (the vacancy moves), at 250 °C": {"sites": 12, "mean": {"r²SCAN": 8.7, "HSE06": 9.2, "DD-PBE0": 9.1, "HISS": 9.4}, "standard_deviation": {"r²SCAN": 1.5, "HSE06": 1.8, "DD-PBE0": 1.8, "HISS": 2.5}, "note": "At 2 of the 12 sites the hop is too fast for the theory in some method, and the mean takes its formula's rate all the same, up to kT/h."}, "log10 of the rate per second of the lowest hop found at charge +2 (the vacancy moves), at 400 °C": {"sites": 12, "mean": {"r²SCAN": 9.6, "HSE06": 9.9, "DD-PBE0": 9.9, "HISS": 10.1}, "standard_deviation": {"r²SCAN": 1.2, "HSE06": 1.4, "DD-PBE0": 1.4, "HISS": 1.9}, "note": "At 3 of the 12 sites the hop is too fast for the theory in some method, and the mean takes its formula's rate all the same, up to kT/h."}, "the barrier of the lowest hop found at charge 0 (the vacancy moves), in eV": {"sites": 4, "mean": {"DD-PBE0": 1.67}, "standard_deviation": {"DD-PBE0": 0.79}, "least": {"DD-PBE0": 0.65}, "most": {"DD-PBE0": 2.32}, "note": "In r²SCAN the defect would probably ionise first at 3 of them, and the hop is shallow at 4 of them, where a larger cell would probably lower its barrier."}, "log10 of the rate per second of the lowest hop found at charge 0 (the vacancy moves), at 100 °C": {"sites": 4, "mean": {"DD-PBE0": -8.8}, "standard_deviation": {"DD-PBE0": 10.2}}, "log10 of the rate per second of the lowest hop found at charge 0 (the vacancy moves), at 250 °C": {"sites": 4, "mean": {"DD-PBE0": -2.4}, "standard_deviation": {"DD-PBE0": 7.2}}, "log10 of the rate per second of the lowest hop found at charge 0 (the vacancy moves), at 400 °C": {"sites": 4, "mean": {"DD-PBE0": 1.2}, "standard_deviation": {"DD-PBE0": 5.5}}}